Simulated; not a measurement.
{"formula": "ZnSb2O6", "space_group": "P4_2/mnm", "property": "Seebeck coefficient against doping and temperature", "of": {"carriers": "holes"}, "method": {"name": "Boltzmann equation at a constant relaxation time, on HSE06's bands with spin–orbit coupling, as our own script fitted them to its levels and r²SCAN's", "program": "The DFT code and BoltzTraP2 26.3.1", "known_error": "In our only tests with gaps over 1 eV in r²SCAN, on three oxides and TiCoSb, whose gaps reach 2.2 eV, it fell short of all 14 measured coefficients, typically by a third. Our checks add no k-points between the lines that a note describes, so a value can occasionally be off by several times what they show, above all where many bands cross near an edge, as in a supercell."}, "notes": ["Each mass is that of one parabolic band with as many holes and the same conductivity or Seebeck coefficient.", "The values without an axis are for grains of all orientations side by side.", "While one sign of carrier conducts, the coefficient depends on how the relaxation time changes with energy, and not on its length. The second set of values has scattering in proportion to the density of states, which in doped crystals missed measurements by more, nearly always falling short, and sometimes had the wrong sign.", "Doping only moves the Fermi level in the static crystal's bands, which is crude at 10²¹ per cm³. Phonon drag and polarons are left out, and whether the crystal can be so doped or so heated isn't calculated.", "The remaining notes are on the crystal's structure and ground state.", "The gap of an oxide of Zn, Cd, In or tetravalent Sn in r²SCAN is often half the real one."], "caution": "Some of these results are doubtful; see the notes after them.", "structure": {"cell": {"a": 4.682, "c": 9.294}, "sites": [["Zn", "2a", 0, 0, 0], ["Sb", "4e", 0, 0, 0.3322], ["O", "4f", 0.3111, 0.3111, 0], ["O", "8j", 0.3007, 0.3007, 0.3267]], "relaxed_in": "r²SCAN", "starting_structure": "a measured one from the Crystallography Open Database"}, "values": {"net_doping_per_cm3": [1e+18, 1e+19, 1e+20, 1e+21], "seebeck_coefficient_microvolt_per_K": {"300 K": [716, 518, 326, 150], "600 K": [798, 600, 402, 207], "900 K": [834, 636, 437, 240]}, "seebeck_coefficient_with_scattering_by_density_of_states_microvolt_per_K": {"300 K": [570, 374, 196, 97], "600 K": [720, 522, 327, 155], "900 K": [782, 584, 386, 197]}, "seebeck_coefficient_by_axis_microvolt_per_K": {"a": {"300 K": [726, 528, 335, 153], "600 K": [802, 603, 405, 208], "900 K": [835, 637, 438, 240]}, "c": {"300 K": [651, 454, 267, 117], "600 K": [769, 571, 374, 190], "900 K": [822, 624, 426, 233]}}, "conductivity_over_relaxation_time_1e18_per_ohm_m_s": {"300 K": [0.018, 0.18, 1.8, 18], "600 K": [0.016, 0.16, 1.6, 15], "900 K": [0.013, 0.13, 1.3, 12]}, "conductivity_over_relaxation_time_by_axis_1e18_per_ohm_m_s": {"a": {"300 K": [0.023, 0.23, 2.4, 24], "600 K": [0.021, 0.21, 2.1, 21], "900 K": [0.018, 0.18, 1.8, 17]}, "c": {"300 K": [0.0073, 0.072, 0.67, 4.7], "600 K": [0.0043, 0.043, 0.43, 3.7], "900 K": [0.0033, 0.033, 0.33, 3.0]}}, "fermi_level_below_the_valence_band_top_eV": {"300 K": [-0.13, -0.07, 0.0, 0.08], "600 K": [-0.33, -0.22, -0.09, 0.04], "900 K": [-0.57, -0.39, -0.21, -0.02]}, "conductivity_mass_in_electron_masses": {"300 K": [1.6, 1.6, 1.6, 1.6], "600 K": [1.8, 1.8, 1.8, 1.9], "900 K": [2.1, 2.1, 2.2, 2.3]}, "seebeck_mass_in_electron_masses": {"300 K": [5.6, 5.6, 5.8, 6.1], "600 K": [5.3, 5.3, 5.3, 5.1], "900 K": [4.7, 4.7, 4.6, 4.5]}, "highest_power_factor_over_relaxation_time_1e10_W_per_m_K2_s": {"300 K": 40, "600 K": 65, "900 K": 72}, "doping_at_that_power_factor_per_cm3": {"300 K": 1e+21, "600 K": 1e+21, "900 K": 1e+21}, "seebeck_coefficient_at_that_power_factor_microvolt_per_K": {"300 K": 150, "600 K": 207, "900 K": 240}, "gap_of_these_bands_eV": 2.77}, "ground_state": {"method": "r²SCAN", "program": "dft", "energy_above_hull_meV_per_atom": 0, "magnetic_order": "none"}, "notes_on_the_results": {"notes": ["The bands are r²SCAN's, corrected by a fit to HSE06's own levels at 36 k-points. Near the edges the fit misses a point that is left out of it by about 4 meV, on average.", "The bands have a gap of 2.77 eV, against a gap of 1.66 eV in r²SCAN with spin–orbit coupling.", "Within 0.3 eV of their top, the valence bands have maxima at Γ (one valley), at a point near k = (0.44, 0, 0) (4 valleys, 0.04 eV lower) and at R (2 valleys, 0.08 eV lower). Here k is in the reciprocal axes of the conventional cell. Valleys with a barrier of under 15 meV between them count as one. Where two bands cross, the interpolation can make the crossing look like a valley.", "The sums count the calculated bands' states within 1.2 eV of the band edges, with BoltzTraP2's limit on the Fermi function's argument (fd._FD_XMAX) set to 60. For the second set, our script finds the mean squared velocity at each energy in bins of 0.005 meV, on up to eight randomly shifted k-meshes.", "BoltzTraP2 interpolated the bands from 466 k-points that symmetry leaves distinct, and misses further points near the edges by about 3 meV. The crystal's lattice planes lie up to 9.3 Å apart, so each k-point near a band edge was put on a line of 12 across the zone, at right angles to those planes. As a check, the sums were repeated with lines of half as many, and with a Fourier series that is smoother from one line to the next, each time with other random shifts. That changes the given tables of Seebeck coefficients and conductivities by 3% or less, with a coefficient's size taken as at least 86 μV/K and at most 500.", "The highest power factor is sought among the dopings of 10¹⁷ to 10²¹ per cm³ that give the coefficient the carriers' own sign, and leave the Fermi level within 0.5 eV of the gap. At 300, 600 and 900 K it is still rising at one of those limits."]}, "run_times": {"this_property": ["r²SCAN+SOC single point with band energies, 10 runs (18 atoms, 75 k-points): from 8 s (bands at 4 k-points) to 33 s (bands at 87 k-points) on 16 vCPUs, summing to 4.0 min.", "Gaussian-process model of a hybrid's correction to the bands, 3 runs: 2 to 3 s each on 4 vCPUs (AMD EPYC), summing to 8 s.", "HSE06+SOC single point with band energies, 2 runs (18 atoms, 18 k-points, light settings): 1.7 min (bands at 12 k-points) and 3.0 min (bands at 18 k-points) on 16 vCPUs (AMD EPYC).", "BoltzTraP2, band interpolation and Boltzmann transport, 3 runs (18 atoms, 13 bands): from 14 s (466 irreducible k-points) to 17 s (331 irreducible k-points) on 4 vCPUs (Intel Xeon), summing to 46 s.", "BoltzTraP2, band interpolation and search for valleys (18 atoms, 13 bands, 221 irreducible k-points): 3 s on 4 vCPUs (Intel Xeon).", "Together these used 2.4 vCPU-hours."]}}